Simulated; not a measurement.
{"formula": "V2CAs", "space_group": "P6_3/mmc", "property": "the elastic constants, and the bulk, shear and Young's moduli, in HSE06+D3", "method": {"name": "small strains in HSE06, starting from the crystal as relaxed in HSE06+D3", "program": "dft", "run_in": "HSE06+D3", "as_run": ["The DFT code strained the relaxed crystal in HSE06+D3. Its stresses are corrected for a coarse k-mesh by runs of r²SCAN+rVV10. r²SCAN+rVV10 has next to no gap there, so a second coarse mesh checks that correction."], "in_general": "The crystal is relaxed in HSE06, with D3 dispersion if its ground state is in HSE06+D3 or has layers, chains or molecules, and strained slightly along each independent direction, in its magnetic order. Each cell's atoms are relaxed on a coarse k-mesh, and r²SCAN's change of stress on a fine one corrects for that, except in magnetic, correlated or nearly gapless insulators. The moduli are Hill's means at 0 K. The DFT code relaxes the crystal and each strained cell's atoms, and gives the stresses. Our own scripts combine them and fit the constants.", "caveats": ["Those differ slightly, which adds to the error of any difference between the runs, and can by itself fail a check."]}, "notes": ["The DFT code strained the relaxed crystal in HSE06+D3. Its stresses are corrected for a coarse k-mesh by runs of r²SCAN+rVV10. r²SCAN+rVV10 has next to no gap there, so a second coarse mesh checks that correction."], "values": {"bulk_modulus_in_HSE06+D3_in_GPa": 260, "shear_modulus_in_HSE06+D3_in_GPa": 165, "Young's_modulus_in_HSE06+D3_in_GPa": 408}, "structure": {"cell": {"a": 3.037, "c": 11.014}, "sites": [["V", "4f", "1/3", "2/3", 0.5927], ["C", "2a", 0, 0, 0], ["As", "2c", "1/3", "2/3", 0.25]], "relaxed_in": "HSE06+D3", "starting_structure": "a calculated one from the Materials Project"}, "notes_on_the_results": {"notes": ["Elastic constants in GPa (atoms relaxed under strains of about 2%, x along a and y in the plane of a and b): C₁₁ = 428, C₁₂ = 144, C₁₃ = 190, C₃₃ = 438, C₄₄ = 229.", "A polycrystal, by Hill's mean: bulk modulus 260 GPa, shear modulus 165 GPa, Young's modulus 408 GPa, Poisson's ratio 0.24.", "With 243 k-points on the coarse mesh in place of 192, the bulk and shear moduli are 260 and 164 GPa, and single strains' stiffnesses move by up to 1%.", "Held at HSE06+D3's lattice and not its own, and with its atoms relaxed, r²SCAN+rVV10 gives a bulk modulus of 286 GPa and a shear modulus of 157 GPa."], "on_the_method": {"caveats": ["With 243 k-points on the coarse mesh in place of 192, the bulk and shear moduli are 260 and 164 GPa, and single strains' stiffnesses move by up to 1%."]}}, "run_times": {"this_calculation": ["r²SCAN+rVV10 relaxation in a fixed cell for the elastic constants, 5 runs (8 atoms, 2,904 k-points): from 12 s (3 steps) to 68 s (5 steps) on 16 vCPUs (AMD EPYC), summing to 2.8 min.", "HSE06+D3 relaxation in a fixed cell for the elastic constants, 4 runs (8 atoms, 192 k-points): from 46 s (4 steps) to 2.8 min (5 steps) on 16 vCPUs (AMD EPYC), summing to 6.7 min.", "r²SCAN+rVV10 single point for the elastic constants, 8 runs (8 atoms): from 7 s (192 k-points) to 12 s (243 k-points) on 4 vCPUs (AMD EPYC), summing to 74 s.", "r²SCAN+rVV10 single point for the elastic constants, 4 runs (8 atoms, 2,904 k-points): 4 to 21 s each on 16 vCPUs, summing to 52 s.", "HSE06+D3 single point for the elastic constants, 4 runs (8 atoms, 243 k-points): 26 to 65 s each on 16 vCPUs, summing to 2.9 min.", "Together these used 3.6 vCPU-hours."]}}